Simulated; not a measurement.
{"formula": "Mg3(BO3)2", "space_group": "Pnnm", "property": "point defect", "of": {"defect": "Mg vacancy", "site": ["Mg", "2a", 0, 0, 0]}, "method": {"name": "r²SCAN supercell at one k-point, searched from several starting structures in PBEsol, corrected for its size, and set against HSE06's band edges", "program": "VASP 6.6.1, with our DFT code for the band edges and the permittivity, and pydefect 0.10.1 for the correction", "known_error": "This sort of defect wasn't checked systematically, but donors' levels deeper than 0.1 eV were 0.4 eV from measured ones on average, and anion vacancies' 0.6 eV, and localised holes were up to 0.8 eV too deep; formation energies were 0.5 eV off for Schottky and Frenkel pairs, nearly all in halides, and a like calculation of neutral oxygen vacancies was 0.8 eV off."}, "notes": ["At a charge of 0 or above, the vacancy's holes can bond the anions around it in many ways. So further starting structures brought those anions together, or moved one towards the empty site. The most promising new structures, if any, were also relaxed in r²SCAN, and count where it finds them clearly lower. A still lower one isn't ruled out.", "The remaining notes are on the crystal's structure and ground state.", "The gap in r²SCAN is typically 20 to 30% too narrow, by our tests."], "caution": "Some of these results are doubtful; see the notes after them.", "values": {"host_band_gap_eV": 7.27, "stable_charges": null, "transition_levels": [{"charges": "0/-1", "above_valence_band_eV": null, "below_conduction_band_eV": null}, {"charges": "-1/-2", "above_valence_band_eV": 2.92, "below_conduction_band_eV": 4.35, "kind": "hole localised at the defect"}], "formation_energy_with_fermi_level_at_valence_band_top_eV": {"+2": 3.08, "0": null, "-1": 4.91, "-2": 7.83}, "formation_energy_with_fermi_level_in_mid_gap_eV": 0.57, "growth_for_these_energies": {"favours_the_defect": "most", "chemical_potentials_from_elements_at_0_K_eV": {"Mg": -4.97}, "in_equilibrium_with": ["O₂ gas at 1000 K and 1 bar", "solid Mg₂B₂O₅ from the Materials Project"]}, "opposite_growth": {"chemical_potentials_from_elements_at_0_K_eV": {"Mg": -1.4}, "in_equilibrium_with": ["solid MgO from the Materials Project", "solid B₆O from the Materials Project"], "adds_to_formation_energy_eV": 3.57}, "unpaired_electrons": {"-1": 1, "-2": 0}, "capture_of_a_carrier": {"charge_before": -1, "captures": "electron", "zero_phonon_line_eV": 4.35, "relaxation_energy_eV": 1.17, "mean_phonon_energy_meV": 92, "huang_rhys_factor": 12.7, "classical_barrier_to_nonradiative_capture_eV": 2.16, "emission_peak_if_radiative_eV": 3.18, "emission_width_at_300_K_eV": 0.79}}, "structure": {"cell": {"a": 4.499, "b": 5.39, "c": 8.411}, "sites": [["Mg", "2a", 0, 0, 0], ["Mg", "4f", 0, 0.5, 0.1867], ["B", "4g", 0.4539, 0.2555, 0], ["O", "4g", 0.2508, 0.6793, 0], ["O", "8h", 0.2019, 0.7044, 0.3609]], "relaxed_in": "r²SCAN", "starting_structure": "a measured one from the Crystallography Open Database"}, "ground_state": {"method": "r²SCAN", "program": "our DFT code", "energy_above_hull_meV_per_atom": 0, "magnetic_order": "none"}, "notes_on_the_results": {"notes": ["Charges from +2 to −2 were calculated, in a supercell of 88 atoms whose images lie 10.0 Å apart. There, at one mean-value k-point, away from Γ, VASP relaxed 29 defect structures with PBEsol, and then, with r²SCAN, the best at each charge that the defect held. A relaxation stops, often at its first step in the second functional, once it is predicted to gain under 4 meV more in the first or 8 meV in the second, and that gain is counted. One that runs out of steps may have up to 50 meV left. The size correction (after Kumagai and Oba) uses a static permittivity of 7.0 to 7.4 by axis. Of two sites it is on the one that is lowest at a charge of −2, by 1.25 eV in PBEsol. Its other charges were started only there, and on another site its levels may differ.", "Aligned by the mean electrostatic potential, HSE06's valence-band top lies 0.90 eV below r²SCAN's, and its conduction-band bottom 0.19 eV above r²SCAN's, whose gap is 6.18 eV with the supercell's settings. Unless it is said below, a deep level stays put while those edges move, so its depth changes by that edge's shift.", "The level (0/−1) isn't given: a further hole may well be held like the one before it, but this method can't show how deeply. At the level (−1/−2) the hole is localised on a pair of O that were 2.41 Å apart. Its energy is taken from the orbital that it empties, in the distorted cell with that orbital filled, since r²SCAN would spread it out, and moves with the valence-band top from r²SCAN to HSE06.", "At a charge of −2, its 6 nearest O (at first 2.06 to 2.09 Å away) move by 0.1 to 0.5 Å outwards, and its 2 nearest B (at first 2.46 Å away) move by under 0.05 Å on average. At a charge of +2, one O atom nearby moves 2.1 Å, into the empty site, and then has 2 O at 1.43 to 1.52 Å. At a charge of −1 the defect has the localised hole. It is shared by two O, which close from 2.41 to 2.29 Å and hold 59% and 31% of its orbital.", "At a charge of −1 the defect can capture an electron from the conduction-band bottom, which frees 4.35 eV. The atoms then move, by 1.4 amu^½ Å in mass-weighted distance, and give 1.17 eV to phonons, so the emission peaks at 3.18 eV. Of that relaxation, 0.41 eV is the correction for the cell's size, mostly for the ions' polarisation beyond it. The motion and its forces are only those within the cell. By the forces that set off that motion, the phonons' mean energy is 92 meV, and so the Huang–Rhys factor is 13. That makes the band 0.77 eV wide at half its height in the cold, and 0.79 eV at 300 K. The two states' parabolas cross 2.2 eV up, which is the classical barrier to capture without light. Any error in HSE06's gap passes into these energies. Stiff modes rule the phonons' mean energy, so the Huang–Rhys factor is a lower bound. The electron is taken from its band's edge, though by this method it first traps itself in this crystal, by perhaps 1.39 eV, which would lower the zero-phonon line by as much. In our tests in GaN, this method's emission peaks were 0.15 to 0.9 eV too low.", "These further numbers aren't settled. A state at a charge of 0 isn't counted, since this method can't put a further, loosely held hole on the same footing as the trapped first one. If it is counted, then by r²SCAN's own states, at +2, +1, 0, −1 and −2, without the trapped one, (+2/0) lies 0.48 eV above the valence-band top, and (0/−1) lies 1.48 eV above the valence-band top.", "By this method a hole also traps itself in the perfect crystal, by 0.85 eV, so no more than the rest of its depth binds it to the defect. Whether a charge more positive than 0 is stable isn't known, since that turns on an energy that this method can't give.", "These numbers aren't settled, and are only for information. The charges that came out stable are +2, −1 and −2. With the Fermi level at the valence-band top, the formation energy came out at 3.77 eV at a charge of +1 and 4.66 eV or less at 0. A bound isn't a run's energy, but that of the next charge with a weakly bound carrier added. Counted from the valence-band top, the runs put the level (+2/−1) at 0.61 eV.", "O₂ is taken as no richer than at 1000 K and 1 bar, and all else is at 0 K. With the Fermi level less than 3.35 eV below the conduction-band bottom its energy is below zero, so it would form until it had pushed the Fermi level back.", "Only the nearest neighbours are listed, so longer bonds may be left out. HSE06 often makes so wide a gap too narrow, by a few tenths of an eV or, in the widest, by over 2 eV, so levels may lie further from one edge or both than is given, and one just inside the true gap may be missed. The edges' error also passes into the formation energies of charged states, and of those with a shallow or localised carrier."]}, "run_times": {"this_property": ["Our DFT code, r²SCAN single point (22 atoms, 48 k-points): 7 s on 4 vCPUs (AMD EPYC).", "Our DFT code, HSE06 single point with band energies (22 atoms, 32 k-points, bands at 1 k-point): 38 s on 16 vCPUs (AMD EPYC).", "Our DFT code, r²SCAN single point with band energies (22 atoms, 108 k-points, bands at 4 k-points): 11 s on 4 vCPUs (AMD EPYC).", "Our DFT code, r²SCAN DFPT Γ-point phonons, permittivity and Born charges with their ground state (22 atoms, 48 k-points, further k-points of its own for the field's response): 25 s on 16 vCPUs (AMD EPYC).", "pydefect, finite-size charge corrections, 32 runs: 2 to 3 s each on 4 vCPUs (AMD EPYC), summing to 74 s.", "Its runs, timed or not, include those on the perfect crystal, and any on an element, but not those behind its hull of competing phases."]}}